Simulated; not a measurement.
{"formula": "La3Cu3Sb4", "space_group": "I-43d", "property": "point defect", "of": {"defect": "interstitial Cu"}, "method": {"name": "HSE06 supercell at one k-point, with the atoms held where r²SCAN left them after a search in PBEsol, and corrected for its size", "program": "VASP 6.6.1, with our DFT code for the band gap and the permittivities, and pydefect 0.10.1 for the correction"}, "notes": ["Where Cu has a partly filled d or f shell, its levels are less sure, since its structures and spins come from semilocal functionals, and a hybrid too can misplace such a shell. Much of the conduction-band bottom lies on La, whose 4f levels r²SCAN misplaces, so the defect's levels are less sure than usual.", "Only its likeliest places were calculated, so a lower one may have been missed. Only the nearest neighbours are listed, so longer bonds may be left out.", "A shallow level's depth isn't the hybrid's own, since the model takes its mass and permittivity from the study in r²SCAN."], "caution": "Some of these results are doubtful; see the notes after them.", "structure": {"cell": {"a": 9.888}, "sites": [["La", "12a", 0.375, 0, 0.25], ["Cu", "12b", 0.875, 0, 0.25], ["Sb", "16c", 0.0779, 0.0779, 0.0779]], "relaxed_in": "r²SCAN", "starting_structure": "a calculated one from the Materials Project"}, "values": {"host_band_gap_eV": 0.54, "stable_charges": [1, 0], "transition_levels": [{"charges": "+1/0", "above_valence_band_eV": 0.54, "below_conduction_band_eV": 0.0, "kind": "shallow donor"}]}, "ground_state": {"method": "r²SCAN", "program": "our DFT code", "energy_above_hull_meV_per_atom": 0, "magnetic_order": "none"}, "notes_on_the_results": {"notes": ["Charges from +3 to −1 were calculated, in a supercell of 60 atoms whose images lie 9.9 Å apart. There, at one mean-value k-point, away from Γ, VASP relaxed nine defect structures with PBEsol, and then, with r²SCAN, the best at each charge that the defect held. A relaxation stops, often at its first step in the second functional, once it is predicted to gain under 4 meV more in the first or 8 meV in the second, and that gain is counted. One that runs out of steps may have up to 50 meV left. The size correction (after Kumagai and Oba) uses a static permittivity of 25, from our DFT code's perturbation theory with r²SCAN. That functional gives this crystal a direct gap of only 0.43 eV, so the permittivity is a rough one, from a coarse k-mesh that avoids the points of high symmetry.", "VASP then ran HSE06 on two of the defect's structures and on the perfect cell, with the atoms held. Those are the states that were stable in r²SCAN or might become so, with any other spin that lay lowest in PBEsol but that neither of the two could hold, and the hybrid hasn't tested any other charge. The valence-band top is the perfect cell's highest level, moved by r²SCAN's step from its k-point to the true top, and the gap of 0.5 eV is HSE06's by our DFT code. These values leave out spin–orbit coupling, which narrows the ground state's gap by 0.10 eV.", "As the Fermi level rises through the gap, the defect's charge goes from +1 to 0. (+1/0) is shallow: no deeper state of its electron was found, and a hydrogen-like model with a calculated band mass of 0.29 free-electron masses binds it by under 0.01 eV. No negative state was found to be stable in the gap.", "Counting from the valence-band top, the study from r²SCAN's energies, in the same gap, has (+1/0) shallow, under 0.01 eV from the conduction-band bottom by a hydrogen-like model.", "At a charge of +1, it has 2 Sb at 2.37 to 2.43 Å, 3 La at 2.84 to 2.88 Å and 1 Cu at 2.87 Å.", "In HSE06 some of the charge is in a band at a charge of 0, so that state is left out.", "These further numbers aren't settled. A state at a charge of 0 isn't counted, since some of the charge is in a band. If it is counted, then by HSE06's own states, at +1 and 0, (+1/0) lies 0.37 eV inside the conduction band. The energy of so spread an electron depends on the cell. At its one k-point, the perfect crystal's lowest empty level lies 0.61 eV above the conduction-band bottom, and the electron gains up to 0.09 eV by exchange with itself.", "The remaining notes are on the crystal's structure and ground state.", "The ground state's band edges weren't searched for again with spin–orbit coupling, so its gap with that may be too wide.", "In r²SCAN, a gap as narrow as this crystal's is often half the real one, or less."], "on_the_method": {"known_error": "This sort of defect wasn't checked systematically, but donors' levels deeper than 0.1 eV were 0.3 eV from measured ones on average, and anion vacancies' 0.5 eV."}}, "run_times": {"this_property": ["Our DFT code, r²SCAN single point (20 atoms, 3×3×3 k-mesh): 12 s on 4 vCPUs (Intel Xeon 6975P-C).", "Our DFT code, HSE06 single point with band energies (20 atoms, 32 k-points, bands at 1 k-point): 5.2 min on 16 vCPUs (Intel Xeon).", "Our DFT code, r²SCAN single point with band energies (20 atoms, 4×4×4 k-mesh, bands at 4 k-points): 39 s on 4 vCPUs (Intel Xeon).", "Our DFT code, r²SCAN DFPT permittivity and Born charges with their ground state (20 atoms, 3×3×3 k-mesh): 15 min on 16 vCPUs (Intel Xeon).", "Our DFT code, r²SCAN DFPT Γ-point phonons with their ground state (20 atoms, 3×3×3 k-mesh): 24 min on 16 vCPUs (AMD EPYC).", "pydefect, finite-size charge corrections, 10 runs: 2 to 3 s each on 4 vCPUs (AMD EPYC), summing to 27 s.", "Its runs, timed or not, include those on the perfect crystal, and the semilocal search for the defect's structures."]}}